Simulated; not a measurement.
{"film": "amorphous In–Zn oxide (In:Zn = 2:1)", "defect": "an oxygen vacancy", "method": "Plane-wave PAW DFT in VASP 6.6.1, with the potentials In_d, Ga_d_GW, Zn, O and H, at 450 eV, in a periodic amorphous cell of about 72 metal atoms, made self-consistent at the one k-point (¼, ¼, ¼). Each run begins with a rough one in PBEsol, which in a charged cell gives a BRMIX warning, as it starts from neutral atoms. Every run is a single point at a structure that r²SCAN relaxed in our DFT code, in a cell that a learned potential had quenched. A defect's structure is a minimum from a search about one site. It needn't be the lowest there, nor its charge the stable one. The cell has one defect for about 100 O, and a uniform background cancels any charge. Its O are matched to the perfect film's by the least movement, which also names any vacant site, and a distance from the defect is from the nearest of that site and its H. The O K edge is the absorption of X-rays by one O's 1s electron, in the dipole approximation, as the mean of three polarisations. The cell is made self-consistent, without spin, with a whole 1s electron or half of one taken from that O and from the cell, in the meta-GGA r²SCAN or LAK. With that density held, the empty levels are found at four special k-points. A line's energy is its level, plus the cost in total energy of the whole hole in the same functional, plus one constant for each method, which puts crystalline ZnO's highest peak at 537.6 eV, the median of seven published spectra, which span 1.1 eV. Lines are Gaussians, 1 eV wide at half height, and there are no vibrations or excitations of a second electron. Everything is for 528 to 548 eV. The edge is where the cross-section first reaches 0.25 Mb, the mean energy is weighted by it, and a peak is a maximum that stands out by 3% of the highest. An initial-state shift is the depth of r²SCAN's 1s level with no hole, less the mean in the perfect cell. For that, the levels of the half of the atoms that lie furthest from the defect are aligned with the perfect cell's. The O is the hydroxyl's, or at a vacancy the one within 4 Å whose level the vacancy changes most, up or down. It's compared with the O at the same site of the perfect film. A film's spectrum would be the mean over all its O. The initial-state shifts aren't corrected for the charged defect's periodic images or background. In, Ga and Zn count as bonded to O within 2.65, 2.35 and 2.5 Å, and to H within 2.45, 2.2 and 2.25, and H to O within 1.3.", "film's_making": "The film is modelled by 8 cubic, periodic and stoichiometric cells of 168 atoms, with no surface and no hydrogen of their own. A learned potential cooled each from a melt, at 30 K/ps from 1,900 to 700 K, at no pressure. Most compositions were cooled more slowly, but those like this one then tend to crystallise. r²SCAN relaxed the cells to zero pressure, though a cube keeps a shear stress of about 1 GPa, and aged them: it put a vacancy (neutral, and +2) or a proton at each O, or a hydride beside each metal atom, relaxed, undid that and relaxed again, and kept any form that was over 0.04 eV lower with no O–O or metal–metal bond. A wider search can still find lower ones. A sputtered or ALD film isn't made so, and its structure may differ.", "known_errors": "At three sites in r²SCAN with a whole hole, a 3×3×3 mesh in place of the four k-points changed the cross-section by 1% on average, and moved the edge and peaks by at most 0.1 eV, though a faint peak can come or go. No larger cell was tried, and no second code has repeated a spectrum.", "lab_check": "Six measured peaks of crystalline β-Ga₂O₃, In₂O₃ and Mg(OH)₂ were compared with our nearest ones. On the scale that we had fixed beforehand, from the highest peaks of ZnO and MgO, r²SCAN's with a whole hole were 1.0 eV off on average, or 30% of the peaks' spacing, which misses our bar of 15%. That matched different peaks of MgO, so after seeing the spectra we set the scale here on ZnO alone. On it the miss is 0.5 eV (15%) with a whole hole in either functional, which is no fresh test. Half a hole does as well on the oxides, but gives no separate first peak in the hydroxide. The heights weren't checked, and we found no measured spectrum of a film like these or of a defect.", "series": "O K edges: oxygen vacancies in amorphous In–Zn oxide (In:Zn = 2:1)", "cell": {"name": "cell 6, site 77", "atoms_with_no_defect": "In48 Zn24 O96", "side_Å": 13.01, "film's_density_g/cm³": 6.48}, "charge": "+2", "metals_about_the_vacant_site_in_the_perfect_film": "In3", "atoms_within_4_Å_of_the_defect_or_described_below,_by_their_numbers_in_this_cell,_xyz_in_Å": "the vacant site: 0.00 0.00 0.00; In 13: -0.07 -2.42 -0.23; In 22: -1.53 0.50 1.89; O 132: 1.79 -1.84 0.55; O 92: -1.00 -1.64 -1.90; O 126: -2.68 0.38 0.03; O 73: -0.97 2.38 0.90; Zn 68: 0.96 2.43 1.10; O 111: -0.02 -0.69 2.76; O 75: 1.82 2.38 -0.75; O 94: -1.66 -2.42 1.11; In 6: 1.33 1.34 -2.55; O 93: 1.97 1.20 2.25; In 33: -2.81 -0.71 -1.82; O 74: 2.63 -0.22 -2.22; In 28: -2.33 2.42 -0.79; In 20: 2.33 -1.06 2.38; O 159: -0.59 3.07 -2.06; O 153: -0.29 0.72 -3.68", "about_this_form": ["A wider search in r²SCAN has since found a lower form at this site and charge."], "O": "atom 132", "is": "the most changed O within 4 Å", "neighbours_(and_how_many_O_each_metal_has)": "Zn at 1.92 Å (3 O), In at 2.06 Å (6 O), In at 2.09 Å (4 O)", "from_the_defect_Å": 2.63, "in_the_perfect_film": "Zn at 1.88 Å (3 O), In at 2.04 Å (6 O), In at 2.13 Å (5 O)", "moved_from_there_Å": 0.3, "initial-state_shift_in_r²SCAN_eV": 0.39, "of_which_the_change_from_the_perfect_film_eV": 0.43, "absorption_in_the_perfect_film": {"cross-section_in_Mb_at_every_0.5_eV_from_528_eV": {"r²SCAN, whole hole": "0.00 0.00 0.00 0.00 0.02 0.06 0.15 0.38 0.68 0.93 1.03 0.89 0.72 0.58 0.48 0.51 0.60 0.61 0.57 0.52 0.47 0.47 0.55 0.61 0.64 0.65 0.62 0.57 0.48 0.41 0.37 0.36 0.35 0.36 0.37 0.35 0.33 0.35 0.39 0.41 0.41", "r²SCAN, half a hole": "0.00 0.00 0.00 0.01 0.04 0.09 0.21 0.39 0.59 0.87 1.10 1.13 0.96 0.69 0.59 0.64 0.65 0.66 0.69 0.64 0.54 0.56 0.63 0.68 0.76 0.79 0.77 0.72 0.60 0.51 0.46 0.44 0.43 0.43 0.41 0.37 0.37 0.39 0.42 0.45 0.45", "LAK, whole hole": "0.00 0.00 0.00 0.00 0.02 0.07 0.18 0.43 0.73 0.96 1.01 0.84 0.67 0.56 0.47 0.49 0.58 0.61 0.57 0.50 0.45 0.45 0.52 0.58 0.60 0.61 0.59 0.55 0.46 0.40 0.37 0.35 0.35 0.35 0.36 0.35 0.33 0.35 0.38 0.40 0.40"}, "peaks_in_eV_(and_Mb)": {"r²SCAN, whole hole": "532.9 (1.03), 536.3 (0.61), 540.3 (0.65)", "r²SCAN, half a hole": "533.3 (1.14), 537.0 (0.69), 540.4 (0.79)", "LAK, whole hole": "532.8 (1.03), 536.4 (0.62), 540.4 (0.61)"}, "edge_eV": {"r²SCAN, whole hole": 531.26, "r²SCAN, half a hole": 531.11, "LAK, whole hole": 531.18}, "mean_energy_eV": {"r²SCAN, whole hole": 538.43, "r²SCAN, half a hole": 538.51, "LAK, whole hole": 538.37}}, "absorption_with_the_defect": {"cross-section_in_Mb_at_every_0.5_eV_from_528_eV": {"r²SCAN, whole hole": "0.00 0.00 0.00 0.00 0.01 0.04 0.13 0.41 0.82 0.93 0.95 0.92 0.84 0.73 0.63 0.60 0.63 0.60 0.54 0.49 0.43 0.38 0.41 0.48 0.53 0.57 0.57 0.55 0.49 0.41 0.37 0.36 0.33 0.29 0.27 0.28 0.31 0.33 0.39 0.45 0.51", "r²SCAN, half a hole": "0.00 0.00 0.00 0.01 0.03 0.07 0.19 0.42 0.62 0.79 1.07 1.19 1.09 0.89 0.77 0.79 0.78 0.73 0.67 0.61 0.50 0.47 0.51 0.54 0.61 0.68 0.70 0.69 0.63 0.53 0.48 0.42 0.36 0.31 0.30 0.32 0.33 0.37 0.42 0.48 0.56", "LAK, whole hole": "0.00 0.00 0.00 0.00 0.01 0.05 0.17 0.49 0.88 0.93 0.94 0.90 0.81 0.71 0.62 0.58 0.62 0.60 0.53 0.47 0.40 0.35 0.39 0.46 0.50 0.53 0.54 0.52 0.47 0.40 0.37 0.36 0.33 0.29 0.27 0.29 0.32 0.34 0.40 0.46 0.50"}, "peaks_in_eV_(and_Mb)": {"r²SCAN, whole hole": "533.1 (0.96), 536.1 (0.63), 540.7 (0.58)", "r²SCAN, half a hole": "533.4 (1.19), 541.3 (0.70)", "LAK, whole hole": "532.3 (0.94), 536.1 (0.62), 540.8 (0.54)"}, "edge_eV": {"r²SCAN, whole hole": 531.27, "r²SCAN, half a hole": 531.16, "LAK, whole hole": 531.17}, "mean_energy_eV": {"r²SCAN, whole hole": 538.2, "r²SCAN, half a hole": 538.26, "LAK, whole hole": 538.15}}, "change_from_the_perfect_film_eV": {"edge": {"r²SCAN, whole hole": 0.01, "r²SCAN, half a hole": 0.05, "LAK, whole hole": -0.01}, "mean energy": {"r²SCAN, whole hole": -0.23, "r²SCAN, half a hole": -0.25, "LAK, whole hole": -0.22}}, "run_times": ["r²SCAN ground state, with core levels and field gradients, in VASP, 2 runs (167 to 168 atoms): 589 to 707 s each on 16 vCPUs (AMD EPYC, Intel Xeon).", "r²SCAN single point with a core hole, and its absorption at that density, in VASP, 2 runs (167 to 168 atoms): 1,540 to 2,510 s each on 16 vCPUs (AMD EPYC, Intel Xeon).", "r²SCAN single point with half a core hole, and its absorption at that density, in VASP, 2 runs (167 to 168 atoms): 1,825 to 2,099 s each on 16 vCPUs (AMD EPYC, Intel Xeon).", "LAK single point with a core hole, and its absorption at that density, in VASP, 2 runs (167 to 168 atoms): 1,807 to 2,036 s each on 16 vCPUs (AMD EPYC, Intel Xeon).", "LAK ground state, with core levels and field gradients, in VASP, 2 runs (167 to 168 atoms): 744 to 963 s each on 16 vCPUs (AMD EPYC, Intel Xeon)."]}